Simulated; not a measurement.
{"material": "amorphous Tb₂O₃ on monolayer WSe₂", "family": "amorphous insulators on monolayer channels", "design": {"channel": "WSe2", "host": "Tb", "guest": null, "share": 0.1, "nitrogen": 0}, "what": "one periodic stack of amorphous Tb₂O₃ and monolayer WSe₂, with two interfaces", "formula": "Tb46W12H8O73Se24", "method": "A stack is periodic, with one perfect trigonal prismatic sheet of 12 formula units between the two faces of a film of the insulator. The film was melted and quenched alone by the learned potential PET-MAD, with every mass set to 25 u, and four hydrogens on each face, which extra anions balance (two H₂O in an oxide). Restraints kept it within 21 Å, the anions apart, and each hydrogen on an anion near its face. That potential, with D3's dispersion, laid the sheet on the film and set the stack's height. Then r²SCAN+rVV10 relaxed its atoms for up to about eight steps at Γ, and r²SCAN at one other k-point lined up the sheet and the film's middle by the potentials at their atoms. The insulator's edges are medians over 6 cells of the glass alone, which PET-MAD quenched and r²SCAN relaxed. They are from PBE0 with 1/ε∞ of exact exchange, in one snapshot of PET-MAD's zero-point and 300 K vibrations. The sheet is cut from the 2H crystal, as r²SCAN+rVV10 relaxes that. Its edges are the free sheet's in HSE06, each moved as spin–orbit coupling moves r²SCAN's. The code is our DFT code, but for the crystal, the spin–orbit shifts and the glass's ε∞, which are VASP's.", "check_against_measurements": {"summary": "This method failed its check, against 20 barriers for holes by photoemission on MoS₂ and WS₂ of one or more layers. A change of insulator was 1.31 eV off (root mean square), where 0.5 was allowed and predicting no change gives 1.28. The values were 1.0 eV off, and the worst, one each of TiO₂ and ZnO, 2.5 eV. Three changes of channel on silica were 0.95 eV off, against 0.57. Six conduction edges by internal photoemission were from 0.4 eV too low to 1.4 eV too high. These figures are from before hydrogen was tethered to the anions in the melt. The channel's gap, which the barrier for electrons subtracts, is unchecked, as are the density, the permittivity and the bonds.", "properties": {}}, "known_limit": "Where our DFT code holds a lanthanide's 4f shell in the core, it uses pslibrary's PAW files with an added f projector. That projector was set by agreement with VASP, so a repeat in VASP isn't wholly independent.", "caveats": ["The barriers rest on the dipoles of the film's faces, which the potential and the assumed amount of hydrogen set, and the standard errors leave that out. The potential feels no long-range field, and nothing keeps a film unpolarised. So a stack's barriers are for the film's middle, between faces whose own can differ by 2 eV. An insulator that is grown on a sheet may meet it quite differently, and its screening of the sheet's gap isn't included.", "A stack has a gap if r²SCAN gives it over 0.3 eV at its one k-point. The others are averaged in, and the mean is unsound if they are the majority.", "The learned potential treated Tb as Y. DFT has Tb with its 4f shell in the core, so the edges leave out any 4f levels.", "By our own rule, a cell is partly crystallised if its cations' strongest Bragg peak is over half a perfect crystal's. Glassy ones have 0.15 to 0.4 of it, and some lie between.", "The hybrid's gaps of these glasses can miss those of real films by about 2 eV either way. Silica's is 9.9 eV against a measured 8.9 (Afanas'ev and Stesmans, 2000).", "The quick quench leaves defects in some films, such as molecules of water, or silicon with under four anions."], "this_stack": {"electron_barrier_ev": 2.765, "hole_barrier_ev": 0.63, "r2scan_gap_at_one_k_point_ev": 1.239}, "mean_of_all_stacks": {"electron_barrier_ev": 2.622, "hole_barrier_ev": 0.774, "percent_with_a_gap": 100.0}, "partly_crystallised": false, "strongest_bragg_peak_of_the_cations": 0.457, "closest_pair_across_without_hydrogen": {"atoms": "Se–O", "angstrom": 2.98}, "hydrogens_on_no_anion": 0, "oxygens_with_two_or_more_hydrogens": 0, "quench_ps": 14.4, "structure_from_learned_potential": {"lattice_angstrom": [[11.424, 0.0, 0.0], [-5.712, 9.894, 0.0], [0.0, 0.0, 24.25]], "sites_fractional": [["W", 0.1613, 0.6553, 0.0689], ["Se", 0.831, 0.3238, 0.999], ["Se", 0.8322, 0.3241, 0.1366], ["W", 0.3322, 0.9917, 0.0691], ["Se", 0.9979, 0.6556, 0.9983], ["Se", 0.9962, 0.6566, 0.1371], ["W", 0.1646, 0.1597, 0.0679], ["Se", 0.8307, 0.8226, 0.9985], ["Se", 0.8324, 0.8254, 0.1336], ["W", 0.3318, 0.4914, 0.0689], ["Se", 0.9989, 0.1584, 0.9984], ["Se", 0.9967, 0.157, 0.136], ["W", 0.5013, 0.8268, 0.0696], ["Se", 0.1658, 0.4918, 0.9996], ["Se", 0.1638, 0.4892, 0.1365], ["W", 0.4974, 0.3231, 0.0691], ["Se", 0.1666, 0.9919, 0.9999], ["Se", 0.1615, 0.9905, 0.135], ["W", 0.6642, 0.6564, 0.0681], ["Se", 0.3327, 0.3261, 0.0006], ["Se", 0.3306, 0.3244, 0.1373], ["W", 0.8308, 0.9923, 0.0665], ["Se", 0.4987, 0.6595, 0.001], ["Se", 0.4991, 0.658, 0.1376], ["W", 0.6662, 0.1562, 0.0682], ["Se", 0.3308, 0.8229, 0.0032], ["Se", 0.3305, 0.8234, 0.1376], ["W", 0.8322, 0.4909, 0.0679], ["Se", 0.499, 0.1565, 0.0004], ["Se", 0.5002, 0.1571, 0.1374], ["W", 0.9977, 0.8212, 0.0669], ["Se", 0.6629, 0.4883, 0.9999], ["Se", 0.6654, 0.4907, 0.1366], ["W", 0.9979, 0.3238, 0.0675], ["Se", 0.663, 0.9904, 0.9981], ["Se", 0.668, 0.9922, 0.1374], ["Tb", 0.159, 0.3924, 0.6039], ["Tb", 0.5177, 0.4399, 0.8421], ["Tb", 0.5278, 0.438, 0.5977], ["O", 0.0007, 0.2262, 0.6548], ["Tb", 0.9694, 0.0442, 0.6958], ["O", 0.1824, 0.2664, 0.3982], ["O", 0.0268, 0.9759, 0.618], ["Tb", 0.6593, 0.3589, 0.4805], ["Tb", 0.6468, 0.695, 0.7075], ["O", 0.2981, 0.6743, 0.7896], ["O", 0.6624, 0.3362, 0.6245], ["Tb", 0.9489, 0.8022, 0.3054], ["O", 0.3853, 0.8697, 0.8773], ["O", 0.5589, 0.9634, 0.7936], ["O", 0.8962, 0.1097, 0.4688], ["O", 0.3107, 0.3406, 0.8015], ["O", 0.3891, 0.5548, 0.8767], ["Tb", 0.9819, 0.7542, 0.4697], ["Tb", 0.9821, 0.3494, 0.4751], ["O", 0.533, 0.105, 0.4957], ["Tb", 0.3313, 0.2592, 0.3389], ["O", 0.4497, 0.3061, 0.5087], ["O", 0.2636, 0.5671, 0.4718], ["O", 0.1937, 0.1108, 0.7185], ["O", 0.5771, 0.8208, 0.4983], ["Tb", 0.7922, 0.077, 0.8116], ["O", 0.2055, 0.448, 0.7184], ["O", 0.1248, 0.7928, 0.264], ["O", 0.1017, 0.0063, 0.4717], ["O", 0.7579, 0.5843, 0.4361], ["Tb", 0.1875, 0.1174, 0.8134], ["Tb", 0.8745, 0.4672, 0.5821], ["Tb", 0.2858, 0.0184, 0.2517], ["Tb", 0.7111, 0.9269, 0.321], ["Tb", 0.2531, 0.994, 0.6623], ["O", 0.4055, 0.9844, 0.3046], ["Tb", 0.8938, 0.5073, 0.3799], ["O", 0.7328, 0.5471, 0.8711], ["O", 0.4613, 0.5499, 0.5449], ["O", 0.015, 0.6998, 0.5695], ["O", 0.1206, 0.5279, 0.2717], ["Tb", 0.1787, 0.6635, 0.5243], ["O", 0.5309, 0.8576, 0.2569], ["O", 0.3132, 0.3361, 0.622], ["Tb", 0.508, 0.7512, 0.5881], ["Tb", 0.6473, 0.6018, 0.3645], ["O", 0.9198, 0.1227, 0.3317], ["O", 0.1309, 0.2837, 0.5261], ["O", 0.6063, 0.6454, 0.7984], ["O", 0.8592, 0.8332, 0.5196], ["Tb", 0.2081, 0.4617, 0.8117], ["O", 0.2886, 0.6484, 0.6018], ["Tb", 0.6222, 0.3, 0.7135], ["O", 0.7796, 0.2822, 0.5291], ["Tb", 0.8119, 0.4145, 0.834], ["Tb", 0.5058, 0.1028, 0.8438], ["Tb", 0.629, 0.3795, 0.2668], ["Tb", 0.4405, 0.7238, 0.4215], ["O", 0.7499, 0.1818, 0.7305], ["O", 0.0008, 0.4063, 0.8106], ["Tb", 0.0083, 0.0615, 0.5349], ["O", 0.0461, 0.4558, 0.5543], ["O", 0.3728, 0.1053, 0.3982], ["O", 0.8318, 0.8471, 0.3701], ["Tb", 0.3241, 0.4072, 0.4781], ["O", 0.6046, 0.9745, 0.3936], ["Tb", 0.5714, 0.1448, 0.3608], ["O", 0.3055, 0.0172, 0.8021], ["O", 0.9687, 0.5509, 0.4715], ["Tb", 0.5554, 0.1277, 0.5873], ["O", 0.4738, 0.0874, 0.6818], ["O", 0.9876, 0.702, 0.8074], ["O", 0.548, 0.3816, 0.3479], ["Tb", 0.3627, 0.6477, 0.2901], ["Tb", 0.656, 0.6616, 0.4983], ["O", 0.1499, 0.0174, 0.3181], ["Tb", 0.2447, 0.8727, 0.3711], ["O", 0.2238, 0.8391, 0.4665], ["O", 0.333, 0.0333, 0.5807], ["Tb", 0.0022, 0.0564, 0.3976], ["O", 0.8213, 0.4467, 0.7449], ["Tb", 0.5155, 0.7744, 0.8332], ["O", 0.8631, 0.7523, 0.6954], ["O", 0.7965, 0.5787, 0.3063], ["O", 0.7377, 0.3019, 0.413], ["Tb", 0.2626, 0.6564, 0.6916], ["O", 0.6554, 0.6891, 0.616], ["O", 0.5029, 0.5676, 0.4325], ["Tb", 0.3154, 0.3348, 0.7085], ["Tb", 0.9568, 0.3415, 0.7196], ["O", 0.0039, 0.1414, 0.7821], ["O", 0.4852, 0.7493, 0.6874], ["Tb", 0.0836, 0.3387, 0.3277], ["O", 0.7992, 0.8419, 0.2596], ["O", 0.0166, 0.4158, 0.3886], ["O", 0.0212, 0.5201, 0.667], ["O", 0.7262, 0.2016, 0.8605], ["O", 0.5364, 0.4469, 0.6975], ["O", 0.4064, 0.233, 0.2563], ["O", 0.0344, 0.9411, 0.8676], ["O", 0.6072, 0.9753, 0.606], ["O", 0.727, 0.5348, 0.5482], ["O", 0.3024, 0.4312, 0.3046], ["O", 0.3013, 0.7184, 0.359], ["O", 0.7298, 0.8851, 0.8574], ["Tb", 0.2121, 0.8079, 0.8088], ["O", 0.6941, 0.2539, 0.2906], ["Tb", 0.9641, 0.6486, 0.72], ["O", 0.3827, 0.2148, 0.8827], ["Tb", 0.8767, 0.7622, 0.601], ["O", 0.5445, 0.7133, 0.342], ["Tb", 0.6779, 0.0391, 0.4772], ["Tb", 0.5994, 0.9791, 0.7001], ["O", 0.0221, 0.7429, 0.3799], ["O", 0.1898, 0.8009, 0.713], ["O", 0.5813, 0.3056, 0.8043], ["O", 0.7571, 0.9267, 0.7263], ["Tb", 0.8235, 0.7526, 0.8425], ["Tb", 0.324, 0.067, 0.4886], ["H", 0.0864, 0.5002, 0.2349], ["H", 0.4912, 0.9143, 0.2661], ["H", 0.7674, 0.8263, 0.2223], ["H", 0.1179, 0.7045, 0.2621], ["H", 0.0562, 0.9509, 0.9063], ["H", 0.3712, 0.5533, 0.9156], ["H", 0.3578, 0.8497, 0.9154], ["H", 0.357, 0.2052, 0.9209]]}, "structure_after_r2scan": {"lattice_angstrom": [[11.424, 0.0, 0.0], [-5.712, 9.894, 0.0], [0.0, 0.0, 24.25]], "sites_fractional": [["W", 0.1506, 0.6206, 0.0715], ["Se", 0.8193, 0.2879, 0.0006], ["Se", 0.8205, 0.2889, 0.1393], ["W", 0.3198, 0.9558, 0.0713], ["Se", 0.9866, 0.6201, 0.0002], ["Se", 0.984, 0.6215, 0.1395], ["W", 0.1523, 0.1238, 0.0698], ["Se", 0.819, 0.7871, 0.9996], ["Se", 0.8212, 0.7885, 0.1367], ["W", 0.3199, 0.4567, 0.0715], ["Se", 0.986, 0.1226, 0.0002], ["Se", 0.9844, 0.1208, 0.1388], ["W", 0.4892, 0.7917, 0.0722], ["Se", 0.1536, 0.4564, 0.0019], ["Se", 0.1513, 0.4532, 0.1396], ["W", 0.484, 0.2875, 0.0709], ["Se", 0.1551, 0.9566, 0.0011], ["Se", 0.149, 0.955, 0.1376], ["W", 0.6533, 0.6217, 0.0698], ["Se", 0.3193, 0.2921, 0.0027], ["Se", 0.3181, 0.2886, 0.1404], ["W", 0.8192, 0.9553, 0.0688], ["Se", 0.4874, 0.625, 0.0033], ["Se", 0.4884, 0.6234, 0.1406], ["W", 0.6544, 0.1213, 0.0703], ["Se", 0.3191, 0.7873, 0.0048], ["Se", 0.3192, 0.788, 0.1408], ["W", 0.8199, 0.4546, 0.0696], ["Se", 0.4864, 0.1212, 0.002], ["Se", 0.4886, 0.1228, 0.1397], ["W", 0.986, 0.7866, 0.0686], ["Se", 0.6505, 0.4528, 0.0013], ["Se", 0.653, 0.455, 0.1384], ["W", 0.9856, 0.2881, 0.0698], ["Se", 0.6516, 0.955, 0.0005], ["Se", 0.6571, 0.9574, 0.1403], ["Tb", 0.1644, 0.4032, 0.6019], ["Tb", 0.5193, 0.4481, 0.8427], ["Tb", 0.5303, 0.4468, 0.5978], ["O", 0.0022, 0.234, 0.6526], ["Tb", 0.9697, 0.052, 0.6954], ["O", 0.1883, 0.2751, 0.3954], ["O", 0.0348, 0.9847, 0.6182], ["Tb", 0.6673, 0.374, 0.4799], ["Tb", 0.6458, 0.7023, 0.7074], ["O", 0.3033, 0.6811, 0.788], ["O", 0.6666, 0.3489, 0.6255], ["Tb", 0.9568, 0.8176, 0.3026], ["O", 0.388, 0.8752, 0.8794], ["O", 0.5557, 0.9717, 0.7937], ["O", 0.9002, 0.1185, 0.4682], ["O", 0.3127, 0.3452, 0.8019], ["O", 0.3881, 0.562, 0.877], ["Tb", 0.986, 0.7669, 0.4682], ["Tb", 0.9761, 0.3555, 0.4733], ["O", 0.5391, 0.1182, 0.4925], ["Tb", 0.3394, 0.2654, 0.3377], ["O", 0.457, 0.3187, 0.5083], ["O", 0.2739, 0.5815, 0.4704], ["O", 0.1908, 0.1134, 0.7196], ["O", 0.5811, 0.8285, 0.4978], ["Tb", 0.7931, 0.0846, 0.8106], ["O", 0.208, 0.4553, 0.7174], ["O", 0.1303, 0.801, 0.2584], ["O", 0.1053, 0.0174, 0.4718], ["O", 0.7649, 0.5967, 0.4353], ["Tb", 0.1882, 0.1241, 0.8134], ["Tb", 0.88, 0.4777, 0.5847], ["Tb", 0.299, 0.027, 0.2501], ["Tb", 0.7189, 0.9421, 0.3195], ["Tb", 0.2516, 0.0013, 0.6597], ["O", 0.4192, 0.997, 0.3042], ["Tb", 0.9055, 0.5199, 0.3782], ["O", 0.736, 0.5577, 0.8738], ["O", 0.4606, 0.5568, 0.5442], ["O", 0.0189, 0.7093, 0.5689], ["O", 0.1266, 0.5389, 0.2698], ["Tb", 0.1826, 0.6731, 0.5217], ["O", 0.5366, 0.868, 0.2525], ["O", 0.3126, 0.334, 0.6207], ["Tb", 0.5093, 0.7592, 0.5872], ["Tb", 0.6538, 0.6118, 0.3632], ["O", 0.9291, 0.1328, 0.3293], ["O", 0.1344, 0.295, 0.5238], ["O", 0.6086, 0.6532, 0.7992], ["O", 0.8626, 0.8457, 0.5196], ["Tb", 0.2094, 0.4674, 0.8107], ["O", 0.2891, 0.6535, 0.6005], ["Tb", 0.622, 0.3085, 0.714], ["O", 0.7801, 0.293, 0.531], ["Tb", 0.8124, 0.4227, 0.8344], ["Tb", 0.5081, 0.1105, 0.8455], ["Tb", 0.6428, 0.3907, 0.2673], ["Tb", 0.448, 0.7354, 0.4197], ["O", 0.7486, 0.1908, 0.732], ["O", 0.0054, 0.4248, 0.8104], ["Tb", 0.0147, 0.0735, 0.5363], ["O", 0.0482, 0.4651, 0.5522], ["O", 0.3781, 0.1184, 0.3967], ["O", 0.8372, 0.8583, 0.368], ["Tb", 0.3263, 0.4163, 0.4756], ["O", 0.612, 0.9852, 0.3932], ["Tb", 0.5817, 0.1596, 0.3634], ["O", 0.3065, 0.0247, 0.8036], ["O", 0.9775, 0.5651, 0.4686], ["Tb", 0.5624, 0.1425, 0.5858], ["O", 0.4747, 0.0971, 0.6808], ["O", 0.9937, 0.7237, 0.807], ["O", 0.5612, 0.3853, 0.3491], ["Tb", 0.3689, 0.6595, 0.2883], ["Tb", 0.6586, 0.6698, 0.4983], ["O", 0.1658, 0.0282, 0.315], ["Tb", 0.2512, 0.8859, 0.371], ["O", 0.2286, 0.852, 0.4645], ["O", 0.3387, 0.043, 0.5788], ["Tb", 0.0038, 0.0676, 0.3994], ["O", 0.8232, 0.4575, 0.7453], ["Tb", 0.516, 0.7816, 0.8326], ["O", 0.8646, 0.7656, 0.6956], ["O", 0.8049, 0.5933, 0.3034], ["O", 0.7568, 0.3135, 0.4154], ["Tb", 0.2626, 0.6634, 0.6903], ["O", 0.6553, 0.694, 0.615], ["O", 0.5084, 0.5773, 0.4305], ["Tb", 0.3132, 0.3381, 0.7078], ["Tb", 0.959, 0.3484, 0.7202], ["O", 0.0083, 0.1676, 0.778], ["O", 0.4879, 0.7588, 0.6857], ["Tb", 0.0937, 0.3487, 0.3261], ["O", 0.8078, 0.8607, 0.2538], ["O", 0.0291, 0.4283, 0.3873], ["O", 0.0241, 0.5288, 0.6672], ["O", 0.7305, 0.2106, 0.8616], ["O", 0.5354, 0.4561, 0.6981], ["O", 0.4205, 0.2452, 0.2539], ["O", 0.0228, 0.9636, 0.8694], ["O", 0.6105, 0.9863, 0.6049], ["O", 0.7342, 0.547, 0.5479], ["O", 0.3159, 0.4444, 0.3032], ["O", 0.3076, 0.7307, 0.3568], ["O", 0.7304, 0.8947, 0.8586], ["Tb", 0.2175, 0.8146, 0.8078], ["O", 0.7092, 0.2654, 0.2924], ["Tb", 0.9664, 0.6605, 0.7203], ["O", 0.39, 0.2239, 0.8844], ["Tb", 0.8791, 0.7704, 0.6002], ["O", 0.5529, 0.7268, 0.3394], ["Tb", 0.6812, 0.0459, 0.478], ["Tb", 0.5973, 0.9883, 0.6997], ["O", 0.028, 0.757, 0.3774], ["O", 0.1938, 0.8101, 0.7129], ["O", 0.5855, 0.3149, 0.8059], ["O", 0.757, 0.9361, 0.7297], ["Tb", 0.8229, 0.7614, 0.8411], ["Tb", 0.3291, 0.0807, 0.4877], ["H", 0.0806, 0.5081, 0.235], ["H", 0.498, 0.9241, 0.2648], ["H", 0.7331, 0.8021, 0.2305], ["H", 0.1234, 0.7124, 0.26], ["H", 0.999, 0.0012, 0.9003], ["H", 0.3673, 0.56, 0.9156], ["H", 0.3542, 0.8491, 0.9164], ["H", 0.3524, 0.2048, 0.921]]}, "definitions": "The barrier for holes is the channel's valence edge less the insulator's, and that for electrons is the insulator's conduction edge less the channel's. By our own rule, the glass's valence edge passes over one filled level for every 20 anions, which in oxides usually puts it 0.2 to 0.7 eV under the highest, and with nitrogen can put it further. Its conduction edge passes over up to as many empty levels that are spread over fewer than ten atoms.", "run_times": ["r²SCAN and HSE06 on the channel in our DFT code, 2 runs (3 to 12 atoms): 24 to 45 s each on 16 vCPUs (AMD EPYC, Intel Xeon).", "melt, quench and vibrations of the glass with PET-MAD, 6 runs (95 atoms): 2,027 to 2,539 s each on 4 vCPUs (AMD EPYC).", "r²SCAN relaxation of the glass in our DFT code, 6 runs (95 atoms): 109 to 561 s each on 16 vCPUs (AMD EPYC, Intel Xeon).", "levels of the glass in our DFT code, once with HSE06 and twice with dielectric-dependent PBE0, 6 runs (95 atoms): 208 to 405 s each on 16 vCPUs (AMD EPYC).", "melt and quench of the film with PET-MAD, 16 runs (127 atoms): 1,798 to 2,448 s each on 4 vCPUs (AMD EPYC).", "relaxation of the sheet on the film with PET-MAD and D3, 16 runs (163 atoms): 345 to 627 s each on 4 vCPUs (AMD EPYC).", "r²SCAN+rVV10 relaxation of the stack in our DFT code, 16 runs (163 atoms): 105 to 261 s each on 16 vCPUs (AMD EPYC, Intel Xeon)."]}